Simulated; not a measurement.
{"formula": "CuScO2", "space_group": "P6_3/mmc", "property": "thermal expansion", "method": {"name": "the quasi-harmonic approximation to first order (Grüneisen's relation), by finite displacements in r²SCAN", "program": "The DFT code for the forces and stresses, with our own scripts for the phonons and their sums", "known_error": "In our test of r²SCAN on 31 insulators without moments, mostly simple and all bonded in three dimensions, the mean coefficient near 300 K was typically 9% from the measured one, and nine in ten were within 20%, while the seven whose axes were compared, all uniaxial, were typically 1 × 10⁻⁶/K off along an axis and 4 at worst, which a crystal that expands more may exceed."}, "notes": ["The phonons are frozen waves at 7 special wavevectors, in supercells of up to 48 atoms, with the crystal pulled and pushed by up to 0.8%.", "The modes and the stiffness are kept as at 0 K, so above 300 K a real crystal's coefficient usually rises further than these do.", "The full quasi-harmonic approximation, which lets the crystal soften as it swells and here, as a simplification, takes each frequency as a straight line in the strain, tends to overshoot in insulators.", "The listed modes are at the volume of 0 K, and their Grüneisen parameters are for pressure from all sides. A single mode's is less sure than a group's, above all at a low frequency.", "Left out are defects, melting and other changes of phase, and any anharmonicity beyond the modes' shift with strain.", "A mean coefficient is over the directions, and at one temperature unless a range is named. The bulk moduli are Reuss's bound. Those at 0 and 300 K are the static lattice's at those temperatures' volumes, so they have only the softening that comes from swelling. The modes are grouped by frequency, and their Grüneisen parameters are weighted by heat capacity. Those, the thermal pressures and any compliances are at the volume of 0 K with zero-point motion, and the mean coefficient is the thermal pressure over three times the modulus there.", "Wavevectors q are in the reciprocal axes of the conventional cell.", "The remaining notes are on the crystal's structure and ground state.", "r²SCAN binds monovalent Cu in oxides too weakly against divalent Cu and the metal, by about 0.1 eV for each Cu atom in our test against measurement. So it makes Cu₂O unstable against CuO and Cu, though the real one is stable.", "r²SCAN puts Cu's and Ag's filled d levels too high, so such a compound's gap is typically 0.8 to 1.5 eV too narrow, and can close."], "values": {"mean_linear_expansion_at_300_K_1e-6_per_K": 3.9, "expansion_by_axis_at_300_K_1e-6_per_K": {"a": 6.2, "b": 6.2, "c": -0.7}, "thermal_pressure_by_axis_at_300_K_MPa_per_K": {"a": 1.7, "b": 1.7, "c": 1.0}, "compliances_at_0_K_per_TPa": {"S11 + S12": 4.23, "S13": -1.13, "S33": 3.19}, "mean_linear_expansion_by_temperature_1e-6_per_K": {"100 K": -0.4, "200 K": 2.3, "300 K": 3.9, "400 K": 4.7, "500 K": 5.1, "700 K": 5.6, "1000 K": 5.8, "1300 K": 5.9}, "mean_linear_expansion_from_300_to_1000_K_1e-6_per_K": 5.3, "fully_quasi_harmonic_expansion_at_300_K_1e-6_per_K": 4.0, "mean_gruneisen_parameter_at_300_K": 0.64, "mean_frequency_by_third_of_the_modes_cm-1": {"lowest": 118, "middle": 331, "highest": 547}, "gruneisen_parameter_by_third_of_the_modes": {"lowest": -0.5, "middle": 1.6, "highest": 1.3}, "part_of_mean_expansion_by_third_of_the_modes_1e-6_per_K": {"lowest": -1.3, "middle": 3.3, "highest": 1.9}, "thermal_pressure_at_300_K_MPa_per_K": 1.6, "zero_point_swelling_percent_of_volume": 0.67, "volume_at_300_K_Å3_per_atom": 12.81, "density_at_300_K_g_per_cm3": 4.55, "static_bulk_modulus_GPa": 143, "bulk_modulus_at_0_K_GPa": 140, "bulk_modulus_at_300_K_GPa": 139, "heat_capacity_at_constant_pressure_at_300_K_J_per_K_mol_atoms": 19.7, "specific_heat_at_300_K_J_per_g_K": 0.561, "calculated_wavevectors": [{"at": "A", "percent_of_zone": 2.8, "modes_as_cm-1_and_gruneisen_parameter": [[32, -3.5], [32, -3.5], [32, -3.5], [32, -3.5], [126, -0.4], [126, -0.4], [126, -0.4], [126, -0.4], [132, 1.2], [132, 1.2], [335, 1.17], [335, 1.17], [338, 2.43], [338, 2.43], [338, 2.43], [338, 2.43], [398, 1.24], [398, 1.24], [398, 1.24], [398, 1.24], [699, 1.11], [699, 1.11], [739, 1.13], [739, 1.13]]}, {"at": "q = (1/6, 0, 1/2)", "percent_of_zone": 16.7, "modes_as_cm-1_and_gruneisen_parameter": [[80, -0.1], [80, -0.1], [81, -0.2], [81, -0.2], [134, 0.4], [134, 0.4], [140, 0.0], [140, 0.0], [196, 0.93], [196, 0.93], [303, 1.07], [303, 1.07], [343, 2.35], [343, 2.35], [391, 1.46], [391, 1.46], [395, 1.28], [395, 1.28], [483, 1.59], [483, 1.59], [637, 1.19], [637, 1.19], [705, 1.12], [705, 1.12]]}, {"at": "q = (1/3, 0, 1/2)", "percent_of_zone": 16.7, "modes_as_cm-1_and_gruneisen_parameter": [[66, -1.5], [66, -1.5], [95, -0.4], [95, -0.4], [138, -0.4], [138, -0.4], [187, 0.75], [187, 0.75], [239, 0.93], [239, 0.93], [334, 1.82], [334, 1.82], [353, 2.11], [353, 2.11], [387, 1.45], [387, 1.45], [392, 1.38], [392, 1.38], [518, 1.37], [518, 1.37], [611, 1.26], [611, 1.26], [669, 1.16], [669, 1.16]]}, {"at": "L", "percent_of_zone": 8.3, "modes_as_cm-1_and_gruneisen_parameter": [[55, -2.3], [55, -2.3], [96, -0.5], [96, -0.5], [134, -1.4], [134, -1.4], [210, 0.92], [210, 0.92], [211, 1.18], [211, 1.18], [360, 1.85], [360, 1.85], [364, 2.3], [364, 2.3], [381, 1.64], [381, 1.64], [444, 1.15], [444, 1.15], [493, 1.22], [493, 1.22], [612, 1.21], [612, 1.21], [648, 1.26], [648, 1.26]]}, {"at": "q = (1/6, 1/6, 1/2)", "percent_of_zone": 16.7, "modes_as_cm-1_and_gruneisen_parameter": [[73, -1.1], [73, -1.1], [93, -0.4], [93, -0.4], [137, -0.1], [137, -0.1], [191, 0.96], [191, 0.96], [250, 0.72], [250, 0.72], [301, 1.44], [301, 1.44], [357, 2.18], [357, 2.18], [382, 1.68], [382, 1.68], [394, 1.33], [394, 1.33], [518, 1.42], [518, 1.42], [611, 1.25], [611, 1.25], [678, 1.14], [678, 1.14]]}, {"at": "q = (1/3, 1/6, 1/2)", "percent_of_zone": 33.3, "modes_as_cm-1_and_gruneisen_parameter": [[62, -1.9], [62, -1.9], [89, -0.7], [89, -0.7], [133, -1.4], [133, -1.4], [209, 1.1], [209, 1.1], [256, 1.06], [256, 1.06], [353, 2.12], [353, 2.12], [371, 2.06], [371, 2.06], [394, 1.72], [394, 1.72], [405, 1.03], [405, 1.03], [505, 1.23], [505, 1.23], [607, 1.23], [607, 1.23], [650, 1.24], [650, 1.24]]}, {"at": "H", "percent_of_zone": 5.6, "modes_as_cm-1_and_gruneisen_parameter": [[69, -2.2], [69, -2.2], [77, -0.8], [77, -0.8], [127, -2.4], [127, -2.4], [201, 1.12], [201, 1.12], [350, 1.41], [350, 1.41], [351, 1.33], [351, 1.33], [352, 2.28], [352, 2.28], [383, 1.73], [383, 1.73], [409, 1.59], [409, 1.59], [501, 1.05], [501, 1.05], [602, 1.25], [602, 1.25], [642, 1.29], [642, 1.29]]}]}, "measured": ["Measured: volume 12.78 Å³/atom (200 K, diffraction).", "Measured: volume 12.79 Å³/atom (300 K, diffraction)."], "structure": {"cell": {"a": 3.216, "c": 11.351}, "sites": [["Cu", "2c", "1/3", "2/3", 0.25], ["Sc", "2a", 0, 0, 0], ["O", "4f", "1/3", "2/3", 0.0895]], "relaxed_in": "r²SCAN", "starting_structure": "a measured one from the Crystallography Open Database"}, "ground_state": {"method": "r²SCAN", "program": "dft", "energy_above_hull_meV_per_atom": 12, "magnetic_order": "none"}, "notes_on_the_results": {"notes": ["As a check, a set that samples the zone more coarsely (2 special wavevectors, in supercells of up to 32 atoms) gives a mean coefficient of 3.9 × 10⁻⁶/K and a mean Grüneisen parameter of 0.63, both at 300 K. Along an axis the two sets' coefficients differ by up to 0.1 × 10⁻⁶/K. Both sets were chosen by the learned potentials PET-MAD and PET-OMat, which give 4.4 and −0.9 × 10⁻⁶/K for the mean coefficient at 300 K, on structures that the potentials relaxed and DFT didn't.", "In the coarser set of wavevectors, the Grüneisen parameters of the groups of modes differ by up to 0.06, and their mean frequencies by up to 2%.", "Modes with a negative Grüneisen parameter, which stiffen as the crystal swells, take 1.8 × 10⁻⁶/K from the mean coefficient, which is 32% of what the rest adds. In the coarser set that share is 34%. They lie at 85 cm⁻¹ on average, with 69% of their kinetic energy on Cu.", "In DFT the crystal has no imaginary mode at the wavevectors that were calculated for these numbers, near the volume that zero-point motion gives it. It is stable throughout the zone in the learned potentials PET-MAD and PET-OMat, on structures that the potentials relaxed and DFT didn't. But in the learned potential PET-OMAD, which relaxes the structure in place of DFT, the crystal has an imaginary mode of 47i cm⁻¹ at rest or under a slight strain. None of the distortions that DFT tried, which a separate search in learned potentials chose and which were frozen in with nothing relaxed, lowers its energy by as much as 0.3 meV per atom. If it has a very soft mode after all, so few wavevectors miss what that adds.", "A separate calculation of its harmonic spectrum, by frozen waves, found no imaginary mode at its own wavevectors."]}, "run_times": {"this_property": ["The learned potential PET-OMAD, relaxation, and quasi-harmonic phonons in supercells (8-atom unit cell): 2.4 min on 4 vCPUs (AMD EPYC).", "The learned potential PET-MAD, relaxation, and quasi-harmonic phonons in supercells (8-atom unit cell): 2.7 min on 4 vCPUs (AMD EPYC).", "The learned potential PET-OMat, relaxation, and quasi-harmonic phonons in supercells (8-atom unit cell): 2.4 min on 4 vCPUs (AMD EPYC).", "The learned potential PET-MAD, search for soft phonons and shears in small supercells, with nothing relaxed (8-atom unit cell, 9 irreducible q-points): 49 s on 4 vCPUs (AMD EPYC).", "The learned potential PET-OMat, search for soft phonons and shears in small supercells, with nothing relaxed (8-atom unit cell, 9 irreducible q-points): 28 s on 4 vCPUs (Intel Xeon).", "r²SCAN single point, 112 runs: from 10 s (16 atoms, 288 k-points) to 90 s (48 atoms, 28 k-points) on 16 vCPUs, summing to 67 min.", "r²SCAN single point, 39 runs: from 5 s (8 atoms, 300 k-points) to 55 s (16 atoms, 90 k-points) on 4 vCPUs (Intel Xeon), summing to 20 min.", "Together these used 20 vCPU-hours."]}}